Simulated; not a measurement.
{"formula": "Ni4PtAl", "space_group": "C2/m", "property": "orbital make-up of the electronic states", "method": {"name": "r²SCAN, with Löwdin's projections of the states", "program": "our DFT code", "known_error": "In our tests on 61 crystals, our DFT code and VASP agreed within 0.05 eV on a centre and 1 point on a share nine times in ten, but another choice of orbitals often changes a share by 10 to 60% of itself, and typically moves a centre by 0.1 eV, or by 0.3 for an early metal's d and 0.7 for a metal's p."}, "notes": ["Our DFT code projects the states on free atoms' orbitals, made orthogonal by Löwdin's method, and our own script averages over energy, so counts and shares are approximate.", "A shell's centre is the mean energy of the middle 80% of its filled states, over all its element's atoms, and its marks are the means around their 10% and 90% points. Its count includes its share of the bonds, so a formally empty shell has one too.", "Energies are from the Fermi level, and states are counted down to −12 eV, or −17 for Al 3p. A shell may have gaps between its marks, so its centre is a mean and needn't be a level. Weight in a distant band can pull a mark far out, and the centre too.", "Densities of states are of both spins, and are converged to about 5%, except beside narrow peaks and in dips. Those at the Fermi level are averaged over about 0.1 eV, so beside a steep edge they take in its tail.", "The rest of the states lies in shells that aren't named, such as most elements' outer s, or in no orbital, as between the atoms. Most metals' empty p shells aren't projected on, so their neighbours' counts and shares take in part of that weight.", "These states are calculated without spin–orbit coupling, which would split Pt 5d.", "The remaining notes are on the crystal's structure and ground state.", "r²SCAN can give a metal moments that are too large, or that the real one lacks, and can choose the wrong order."], "structure": {"cell": {"a": 8.91, "b": 5.081, "c": 6.424, "beta": 103.6}, "sites": [["Ni", "4g", 0, 0.2458, 0], ["Ni", "4i", 0.2476, 0, 0.0032], ["Ni", "8j", 0.1091, 0.2489, 0.6787], ["Pt", "4i", 0.3572, 0, 0.6629], ["Al", "4i", 0.136, 0, 0.3314]], "relaxed_in": "r²SCAN", "starting_structure": "a calculated one from the Alexandria database"}, "values": {"filled_shells": {"Ni 3d": {"electrons_per_atom": 8.8, "centre_eV": -2.04, "lower_mark_eV": -4.1, "upper_mark_eV": -0.7}, "Pt 5d": {"electrons_per_atom": 9.0, "centre_eV": -4.21, "lower_mark_eV": -6.0, "upper_mark_eV": -1.2}, "Al 3p": {"electrons_per_atom": 2.5, "centre_eV": -4.56, "lower_mark_eV": -7.5, "upper_mark_eV": -1.5}}, "states_at_the_fermi_level_per_eV_per_atom": 0.9, "mean_states_per_eV_per_atom_in_ranges_from_the_fermi_level": {"−1.5 to 0 eV": 1.64, "−0.3 to 0 eV": 0.91, "0 to 0.3 eV": 0.89, "0 to 1.5 eV": 0.51}, "shares_at_the_fermi_level_percent": {"Ni 3d": 80, "Pt 5d": 9, "Al 3p": 3, "the rest": 8}, "states_at_the_fermi_level_per_eV_per_atom_of_its_element": {"Ni 3d": 1.07, "Pt 5d": 0.47, "Al 3p": 0.19}}, "ground_state": {"method": "r²SCAN", "program": "our DFT code", "energy_above_hull_meV_per_atom": 65, "magnetic_order": "ferromagnetic"}, "notes_on_the_results": {"notes": ["Within 1.5 eV of the Fermi level the density of states, per eV and atom and averaged over about 0.1 eV, is highest (2.49) at −1.05 eV. Within 1.5 eV of the Fermi level it is lowest (0.30) at the upper end of that range."]}, "run_times": {"this_property": ["Our DFT code, r²SCAN single point with density of states (12 atoms, 384 k-points, 2,475-point k-mesh for the density of states, spin-polarised): 1.8 min on 16 vCPUs (AMD EPYC)."]}}